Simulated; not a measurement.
{"formula": "K3YSb2O6", "space_group": "P-3m1", "property": "relaxed structure and formation energy", "method": {"name": "r²SCAN", "program": "dft", "known_error": "On oxides and halides in our tests, it missed measured formation enthalpies by 0.07 eV per atom and volumes by 1% on average. Its competing phases and elements may have used any of our builds. Put on one zero, their energies agreed within 0.13 meV per atom in nine of ten, but about one magnetic run in fifty ended in another state."}, "notes": ["A learned potential took the relaxation's first steps, and DFT finished it. No distortion of lower symmetry was looked for, except any that an order of spins or orbitals brings, so the crystal may be unstable against one.", "The values with spin–orbit coupling rest on a further run, with no atom moved. All the others leave it out.", "The hull is built from a list of measured and predicted phases of these elements, in the same method. Most of those were relaxed by a learned potential and then loosely by DFT, which in a few left the potential's cell as it was.", "In our tests the cohesive energies of 22 transition metals missed by 0.4 eV per atom on average, and a compound carries its elements' errors in proportion.", "A label such as K1 counts that element's sites, in the structure's order.", "The formation energy is relative to bcc K, hcp Y (ferromagnetic in r²SCAN, unlike the real metal; the moments lower that metal by about 40 meV per Y atom), rhombohedral Sb and O₂ molecules.", "Our list of phases has no other structure of this formula, so none was compared.", "The gap in r²SCAN is typically 20 to 30% too narrow, by our tests."], "structure": {"cell": {"a": 6.045, "c": 7.094}, "sites": [["K", "1a", 0, 0, 0], ["K", "2d", "1/3", "2/3", 0.3549], ["Y", "1b", 0, 0, 0.5], ["Sb", "2d", "1/3", "2/3", 0.8236], ["O", "6i", 0.1726, 0.8274, 0.6902]], "relaxed_in": "r²SCAN", "before_relaxation": {"source": "a calculated one from the Alexandria database", "space_group": "P-3m1", "cell": {"a": 6.137, "c": 7.204}, "sites": [["K", "1a", 0, 0, 0], ["K", "2d", "1/3", "2/3", 0.3528], ["Y", "1b", 0, 0, 0.5], ["Sb", "2d", "1/3", "2/3", 0.8201], ["O", "6i", 0.1719, 0.8281, 0.6893]]}}, "values": {"formation_energy_eV_per_atom": -2.18, "energy_above_hull_meV_per_atom": 0, "cohesive_energy_eV_per_atom": 4.58, "band_gap_eV": 3.22, "gap_is_direct": false, "least_direct_gap_eV": 3.64, "density_g_per_cm3": 4.04, "volume_Å3_per_atom": 18.71, "magnetic_order": "none", "formation_energy_with_spin_orbit_eV_per_atom": -2.175, "band_gap_with_spin_orbit_eV": 3.22, "least_direct_gap_with_spin_orbit_eV": 3.57, "dimensions_of_bonding": 3, "is_polar": false, "nearest_neighbours_Å": {"Sb–O": 1.93, "Y–O": 2.26, "K–O": 2.85}, "neighbours": {"K1": "6 O at 2.85 Å", "K2": "9 O (3 at 2.91 and 6 at 3.04 Å)", "Y": "6 O at 2.26 Å [YO₆ octahedron]", "Sb": "3 O at 1.93 Å [SbO₃ trigonal pyramid]", "O": "1 Sb at 1.93 Å, 1 Y at 2.26 Å and 4 K (1 at 2.85, 1 at 2.91 and 2 at 3.04 Å)"}, "shortest_distances_of_other_pairs_Å": {"K–Sb": 3.33, "K–Y": 3.55}, "lowest_mixture_of_other_formulas": [{"formula": "K4Sb2O5", "space_group": "Pnma", "share_of_atoms": 0.688, "formation_energy_eV_per_atom": -1.679, "structure_is_from": "the Materials Project"}, {"formula": "Y3SbO7", "space_group": "Cmcm", "share_of_atoms": 0.275, "formation_energy_eV_per_atom": -3.247, "structure_is_from": "the Materials Project"}, {"formula": "Y2O3", "space_group": "Ia-3", "share_of_atoms": 0.021, "formation_energy_eV_per_atom": -3.871, "structure_is_from": "the Materials Project"}, {"formula": "Sb", "share_of_atoms": 0.017}], "energy_above_that_mixture_meV_per_atom": -52}, "notes_on_the_results": {"notes": ["Through its 6 O, Y shares corners with 6 Sb. Through its 3 O, Sb shares corners with 3 Y. That count leaves out K.", "The relaxed crystal is itself among the listed phases, one from Alexandria.", "No moments survive from a start with parallel spins.", "The band gap is indirect, from Γ to K. The least direct gap lies at Γ."]}, "run_times": {"relaxation_and_ground_state": ["The learned potential PET-MAD, first guess at the structure, which DFT may not use (12 atoms): 19 s on 4 vCPUs (AMD EPYC).", "r²SCAN single point, 3 runs (12 atoms): from 4 s (36 k-points) to 14 s (4×4×4 k-mesh, spin-polarised) on 4 vCPUs, summing to 26 s.", "r²SCAN relaxation (12 atoms, 4×4×4 k-mesh, 5 steps): 4 s on 16 vCPUs (AMD EPYC).", "r²SCAN single point with band energies, 2 runs (12 atoms, 4×4×4 k-mesh): 4 s (bands at 7 k-points) and 14 s (bands at 39 k-points) on 4 vCPUs (Intel Xeon).", "r²SCAN+SOC single point with band energies (12 atoms, 36 k-points, bands at 11 k-points): 30 s on 4 vCPUs (Intel Xeon Platinum 8124M).", "Together these used 7.3 vCPU-minutes."]}}